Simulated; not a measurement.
{"series": "A molecule breaks one of a surface atom's bonds (the proton's relay: none; the surface: α-cristobalite SiO₂(101) with 4.9 Cl per nm²; the site: 1; the bond: to *O (a back bond); the atom's end groups: Cl; the atom's bonds to the solid: 3)", "what_changes": "the etchant", "about": "These values are gathered from the members' own records, and the series may have further members that aren't given here. A pair of members is compared in the methods that have both. The methods disagree on it if two put it in opposite orders, each by more than any stated margin, and it's otherwise too close to tell if one is within that margin. Signs are counted likewise. A percentage is null where the mean size is within the margin. Agreement between methods doesn't show that they're right.", "quantities": [{"quantity": "the barrier from the lowest earlier minimum on the surface to the saddle, in eV", "methods_and_checks": ["Plane-wave PAW DFT on slabs in VASP 6.6.1, with no zero-point terms. A learned potential proposed the structures, r²SCAN+rVV10 converged them, and any other method is a single point on those. Where 17 saddles from the same search were set against experiments, mostly for small molecules on silicon and metals, r²SCAN+rVV10's energy from the gas was off by 0.38 eV on average (70% of their mean size), and too low in 16. Against seven measured activation energies of eliminations from silanes, halodisilanes and germanes in the gas, r²SCAN+rVV10 with zero-point terms was off by 0.18 eV on average (8%), and missed our mark on the changes between like reactions (0.28 eV off, or about 100% of their mean size). On those molecules ωB97M-V (7%) and CCSD(T) (5%) met our marks. The highest step of one atom's removal didn't predict the measured activation energies of eight whole etches of Si and SiO₂, and missed our mark. Three of those, all by halogens or their atoms, had a stage for which no path to a stable product was found, and the other five were off by 0.8 eV on average (about 80%). These checks, and any counts of repeated searches, are from calculations in our DFT code, another code. The quickest 26 of 28 steps that were searched afresh in both codes had the same sort of outcome, though in one a search found only a part of the path. Their r²SCAN+rVV10 barriers and other energies differed by a mean 0.018 eV (under 2%), and by at most 0.05 eV but for two reaction energies (0.13 and 0.28 eV), whose searches probably found different products. The other 2 weren't compared. RPBE has no dispersion term, so can put a state that dispersion binds, as it does a large adsorbed molecule, far too high. The methods' agreement is therefore also counted without it. A value “on a cluster” is a hybrid's on the slab, corrected to the named method on a cluster that is cut from it, and so isn't independent of that hybrid's."], "members": [{"member": "Cl₂", "note": "Its own record lists a doubt.", "r²SCAN+rVV10": 2.99, "CCSD(T) on a cluster": 3.65, "HSE06-D3(BJ)": 3.28, "rev-vdW-DF2": 2.76, "RPBE": 3.18, "ωB97M-V on a cluster": 3.62}, {"member": "HCl", "r²SCAN+rVV10": 1.61, "CCSD(T) on a cluster": 1.82, "HSE06-D3(BJ)": 1.65, "rev-vdW-DF2": 1.5, "RPBE": 1.71, "ωB97M-V on a cluster": 1.7}, {"member": "HF", "r²SCAN+rVV10": 1.26, "CCSD(T) on a cluster": 1.42, "HSE06-D3(BJ)": 1.29, "rev-vdW-DF2": 1.17, "RPBE": 1.29, "ωB97M-V on a cluster": 1.31}, {"member": "H₂O", "r²SCAN+rVV10": 1.34, "CCSD(T) on a cluster": 1.53, "HSE06-D3(BJ)": 1.37, "rev-vdW-DF2": 1.25, "RPBE": 1.43, "ωB97M-V on a cluster": 1.4}], "agreement": {"margin": 0.03, "all methods but CCSD(T) on a cluster and RPBE and ωB97M-V on a cluster": {"on_each_member's_sign": {"agree": 4, "disagree": 0}, "on_each_pair's_order": {"agree": 6, "disagree": 0}}, "all methods": {"on_each_member's_sign": {"agree": 4, "disagree": 0}, "on_each_pair's_order": {"agree": 6, "disagree": 0}}, "HSE06-D3(BJ) against r²SCAN+rVV10": {"on_each_member's_sign": {"agree": 4, "disagree": 0}, "on_each_pair's_order": {"agree": 6, "disagree": 0}, "mean_difference": 0.0975, "mean_absolute_difference_as_percent_of_the_mean_size": 5.4, "mean_absolute_difference_in_changes_between_members_as_percent_of_their_mean_size": 14.5}, "rev-vdW-DF2 against r²SCAN+rVV10": {"on_each_member's_sign": {"agree": 4, "disagree": 0}, "on_each_pair's_order": {"agree": 6, "disagree": 0}, "mean_difference": -0.13, "mean_absolute_difference_as_percent_of_the_mean_size": 7.2, "mean_absolute_difference_in_changes_between_members_as_percent_of_their_mean_size": 8.1}, "CCSD(T) on a cluster against r²SCAN+rVV10": {"on_each_member's_sign": {"agree": 4, "disagree": 0}, "on_each_pair's_order": {"agree": 6, "disagree": 0}, "mean_difference": 0.305, "mean_absolute_difference_as_percent_of_the_mean_size": 16.9, "mean_absolute_difference_in_changes_between_members_as_percent_of_their_mean_size": 27.8}, "RPBE against r²SCAN+rVV10": {"on_each_member's_sign": {"agree": 4, "disagree": 0}, "on_each_pair's_order": {"agree": 6, "disagree": 0}, "mean_difference": 0.102, "mean_absolute_difference_as_percent_of_the_mean_size": 5.7, "mean_absolute_difference_in_changes_between_members_as_percent_of_their_mean_size": 9.0}, "ωB97M-V on a cluster against r²SCAN+rVV10": {"on_each_member's_sign": {"agree": 4, "disagree": 0}, "on_each_pair's_order": {"agree": 6, "disagree": 0}, "mean_difference": 0.207, "mean_absolute_difference_as_percent_of_the_mean_size": 11.5, "mean_absolute_difference_in_changes_between_members_as_percent_of_their_mean_size": 32.4}}}, {"quantity": "the largest rise on the whole way from the reactants to the products, any desorption included, in eV", "methods_and_checks": ["Plane-wave PAW DFT on slabs in VASP 6.6.1, with no zero-point terms. A learned potential proposed the structures, r²SCAN+rVV10 converged them, and any other method is a single point on those. Where 17 saddles from the same search were set against experiments, mostly for small molecules on silicon and metals, r²SCAN+rVV10's energy from the gas was off by 0.38 eV on average (70% of their mean size), and too low in 16. Against seven measured activation energies of eliminations from silanes, halodisilanes and germanes in the gas, r²SCAN+rVV10 with zero-point terms was off by 0.18 eV on average (8%), and missed our mark on the changes between like reactions (0.28 eV off, or about 100% of their mean size). On those molecules ωB97M-V (7%) and CCSD(T) (5%) met our marks. The highest step of one atom's removal didn't predict the measured activation energies of eight whole etches of Si and SiO₂, and missed our mark. Three of those, all by halogens or their atoms, had a stage for which no path to a stable product was found, and the other five were off by 0.8 eV on average (about 80%). These checks, and any counts of repeated searches, are from calculations in our DFT code, another code. The quickest 26 of 28 steps that were searched afresh in both codes had the same sort of outcome, though in one a search found only a part of the path. Their r²SCAN+rVV10 barriers and other energies differed by a mean 0.018 eV (under 2%), and by at most 0.05 eV but for two reaction energies (0.13 and 0.28 eV), whose searches probably found different products. The other 2 weren't compared. RPBE has no dispersion term, so can put a state that dispersion binds, as it does a large adsorbed molecule, far too high. The methods' agreement is therefore also counted without it. A value “on a cluster” is a hybrid's on the slab, corrected to the named method on a cluster that is cut from it, and so isn't independent of that hybrid's."], "members": [{"member": "Cl₂", "note": "Its own record lists a doubt.", "r²SCAN+rVV10": 2.99, "CCSD(T) on a cluster": 3.65, "HSE06-D3(BJ)": 3.28, "rev-vdW-DF2": 2.76, "RPBE": 3.43, "ωB97M-V on a cluster": 3.62}, {"member": "HCl", "r²SCAN+rVV10": 1.61, "CCSD(T) on a cluster": 1.82, "HSE06-D3(BJ)": 1.65, "rev-vdW-DF2": 1.5, "RPBE": 1.92, "ωB97M-V on a cluster": 1.7}, {"member": "HF", "r²SCAN+rVV10": 1.26, "CCSD(T) on a cluster": 1.42, "HSE06-D3(BJ)": 1.29, "rev-vdW-DF2": 1.17, "RPBE": 1.42, "ωB97M-V on a cluster": 1.31}, {"member": "H₂O", "r²SCAN+rVV10": 1.34, "CCSD(T) on a cluster": 1.53, "HSE06-D3(BJ)": 1.37, "rev-vdW-DF2": 1.25, "RPBE": 1.63, "ωB97M-V on a cluster": 1.4}], "agreement": {"margin": 0.03, "all methods but CCSD(T) on a cluster and RPBE and ωB97M-V on a cluster": {"on_each_member's_sign": {"agree": 4, "disagree": 0}, "on_each_pair's_order": {"agree": 6, "disagree": 0}}, "all methods": {"on_each_member's_sign": {"agree": 4, "disagree": 0}, "on_each_pair's_order": {"agree": 6, "disagree": 0}}, "HSE06-D3(BJ) against r²SCAN+rVV10": {"on_each_member's_sign": {"agree": 4, "disagree": 0}, "on_each_pair's_order": {"agree": 6, "disagree": 0}, "mean_difference": 0.0975, "mean_absolute_difference_as_percent_of_the_mean_size": 5.4, "mean_absolute_difference_in_changes_between_members_as_percent_of_their_mean_size": 14.5}, "rev-vdW-DF2 against r²SCAN+rVV10": {"on_each_member's_sign": {"agree": 4, "disagree": 0}, "on_each_pair's_order": {"agree": 6, "disagree": 0}, "mean_difference": -0.13, "mean_absolute_difference_as_percent_of_the_mean_size": 7.2, "mean_absolute_difference_in_changes_between_members_as_percent_of_their_mean_size": 8.1}, "CCSD(T) on a cluster against r²SCAN+rVV10": {"on_each_member's_sign": {"agree": 4, "disagree": 0}, "on_each_pair's_order": {"agree": 6, "disagree": 0}, "mean_difference": 0.305, "mean_absolute_difference_as_percent_of_the_mean_size": 16.9, "mean_absolute_difference_in_changes_between_members_as_percent_of_their_mean_size": 27.8}, "RPBE against r²SCAN+rVV10": {"on_each_member's_sign": {"agree": 4, "disagree": 0}, "on_each_pair's_order": {"agree": 6, "disagree": 0}, "mean_difference": 0.3, "mean_absolute_difference_as_percent_of_the_mean_size": 16.7, "mean_absolute_difference_in_changes_between_members_as_percent_of_their_mean_size": 15.8}, "ωB97M-V on a cluster against r²SCAN+rVV10": {"on_each_member's_sign": {"agree": 4, "disagree": 0}, "on_each_pair's_order": {"agree": 6, "disagree": 0}, "mean_difference": 0.207, "mean_absolute_difference_as_percent_of_the_mean_size": 11.5, "mean_absolute_difference_in_changes_between_members_as_percent_of_their_mean_size": 32.4}}}, {"quantity": "the saddle's energy from the gas, in eV", "methods_and_checks": ["Plane-wave PAW DFT on slabs in VASP 6.6.1, with no zero-point terms. A learned potential proposed the structures, r²SCAN+rVV10 converged them, and any other method is a single point on those. Where 17 saddles from the same search were set against experiments, mostly for small molecules on silicon and metals, r²SCAN+rVV10's energy from the gas was off by 0.38 eV on average (70% of their mean size), and too low in 16. Against seven measured activation energies of eliminations from silanes, halodisilanes and germanes in the gas, r²SCAN+rVV10 with zero-point terms was off by 0.18 eV on average (8%), and missed our mark on the changes between like reactions (0.28 eV off, or about 100% of their mean size). On those molecules ωB97M-V (7%) and CCSD(T) (5%) met our marks. The highest step of one atom's removal didn't predict the measured activation energies of eight whole etches of Si and SiO₂, and missed our mark. Three of those, all by halogens or their atoms, had a stage for which no path to a stable product was found, and the other five were off by 0.8 eV on average (about 80%). These checks, and any counts of repeated searches, are from calculations in our DFT code, another code. The quickest 26 of 28 steps that were searched afresh in both codes had the same sort of outcome, though in one a search found only a part of the path. Their r²SCAN+rVV10 barriers and other energies differed by a mean 0.018 eV (under 2%), and by at most 0.05 eV but for two reaction energies (0.13 and 0.28 eV), whose searches probably found different products. The other 2 weren't compared. RPBE has no dispersion term, so can put a state that dispersion binds, as it does a large adsorbed molecule, far too high. The methods' agreement is therefore also counted without it. A value “on a cluster” is a hybrid's on the slab, corrected to the named method on a cluster that is cut from it, and so isn't independent of that hybrid's."], "members": [{"member": "Cl₂", "note": "Its own record lists a doubt.", "r²SCAN+rVV10": 2.72, "CCSD(T) on a cluster": 3.39, "HSE06-D3(BJ)": 3.0, "rev-vdW-DF2": 2.51, "RPBE": 3.43, "ωB97M-V on a cluster": 3.34}, {"member": "HCl", "r²SCAN+rVV10": 1.42, "CCSD(T) on a cluster": 1.65, "HSE06-D3(BJ)": 1.46, "rev-vdW-DF2": 1.33, "RPBE": 1.92, "ωB97M-V on a cluster": 1.51}, {"member": "HF", "r²SCAN+rVV10": 0.97, "CCSD(T) on a cluster": 1.24, "HSE06-D3(BJ)": 1.11, "rev-vdW-DF2": 0.95, "RPBE": 1.42, "ωB97M-V on a cluster": 1.11}, {"member": "H₂O", "r²SCAN+rVV10": 1.05, "CCSD(T) on a cluster": 1.34, "HSE06-D3(BJ)": 1.18, "rev-vdW-DF2": 1.04, "RPBE": 1.63, "ωB97M-V on a cluster": 1.21}], "agreement": {"margin": 0.03, "all methods but CCSD(T) on a cluster and RPBE and ωB97M-V on a cluster": {"on_each_member's_sign": {"agree": 4, "disagree": 0}, "on_each_pair's_order": {"agree": 6, "disagree": 0}}, "all methods": {"on_each_member's_sign": {"agree": 4, "disagree": 0}, "on_each_pair's_order": {"agree": 6, "disagree": 0}}, "HSE06-D3(BJ) against r²SCAN+rVV10": {"on_each_member's_sign": {"agree": 4, "disagree": 0}, "on_each_pair's_order": {"agree": 6, "disagree": 0}, "mean_difference": 0.147, "mean_absolute_difference_as_percent_of_the_mean_size": 9.6, "mean_absolute_difference_in_changes_between_members_as_percent_of_their_mean_size": 13.0}, "rev-vdW-DF2 against r²SCAN+rVV10": {"on_each_member's_sign": {"agree": 4, "disagree": 0}, "on_each_pair's_order": {"agree": 6, "disagree": 0}, "mean_difference": -0.0825, "mean_absolute_difference_as_percent_of_the_mean_size": 5.4, "mean_absolute_difference_in_changes_between_members_as_percent_of_their_mean_size": 11.9}, "CCSD(T) on a cluster against r²SCAN+rVV10": {"on_each_member's_sign": {"agree": 4, "disagree": 0}, "on_each_pair's_order": {"agree": 6, "disagree": 0}, "mean_difference": 0.365, "mean_absolute_difference_as_percent_of_the_mean_size": 23.7, "mean_absolute_difference_in_changes_between_members_as_percent_of_their_mean_size": 23.8}, "RPBE against r²SCAN+rVV10": {"on_each_member's_sign": {"agree": 4, "disagree": 0}, "on_each_pair's_order": {"agree": 6, "disagree": 0}, "mean_difference": 0.56, "mean_absolute_difference_as_percent_of_the_mean_size": 36.4, "mean_absolute_difference_in_changes_between_members_as_percent_of_their_mean_size": 15.3}, "ωB97M-V on a cluster against r²SCAN+rVV10": {"on_each_member's_sign": {"agree": 4, "disagree": 0}, "on_each_pair's_order": {"agree": 6, "disagree": 0}, "mean_difference": 0.252, "mean_absolute_difference_as_percent_of_the_mean_size": 16.4, "mean_absolute_difference_in_changes_between_members_as_percent_of_their_mean_size": 28.6}}}, {"quantity": "the adsorption energy, in eV", "methods_and_checks": ["Plane-wave PAW DFT on slabs in VASP 6.6.1, with no zero-point terms. A learned potential proposed the structures, r²SCAN+rVV10 converged them, and any other method is a single point on those. Where 17 saddles from the same search were set against experiments, mostly for small molecules on silicon and metals, r²SCAN+rVV10's energy from the gas was off by 0.38 eV on average (70% of their mean size), and too low in 16. Against seven measured activation energies of eliminations from silanes, halodisilanes and germanes in the gas, r²SCAN+rVV10 with zero-point terms was off by 0.18 eV on average (8%), and missed our mark on the changes between like reactions (0.28 eV off, or about 100% of their mean size). On those molecules ωB97M-V (7%) and CCSD(T) (5%) met our marks. The highest step of one atom's removal didn't predict the measured activation energies of eight whole etches of Si and SiO₂, and missed our mark. Three of those, all by halogens or their atoms, had a stage for which no path to a stable product was found, and the other five were off by 0.8 eV on average (about 80%). These checks, and any counts of repeated searches, are from calculations in our DFT code, another code. The quickest 26 of 28 steps that were searched afresh in both codes had the same sort of outcome, though in one a search found only a part of the path. Their r²SCAN+rVV10 barriers and other energies differed by a mean 0.018 eV (under 2%), and by at most 0.05 eV but for two reaction energies (0.13 and 0.28 eV), whose searches probably found different products. The other 2 weren't compared. RPBE has no dispersion term, so can put a state that dispersion binds, as it does a large adsorbed molecule, far too high. The methods' agreement is therefore also counted without it. A value “on a cluster” is a hybrid's on the slab, corrected to the named method on a cluster that is cut from it, and so isn't independent of that hybrid's."], "members": [{"member": "Cl₂", "note": "Its own record lists a doubt.", "r²SCAN+rVV10": -0.27, "CCSD(T) on a cluster": -0.26, "HSE06-D3(BJ)": -0.28, "rev-vdW-DF2": -0.25, "RPBE": 0.24, "ωB97M-V on a cluster": -0.28}, {"member": "HCl", "r²SCAN+rVV10": -0.19, "CCSD(T) on a cluster": -0.17, "HSE06-D3(BJ)": -0.19, "rev-vdW-DF2": -0.17, "RPBE": 0.22, "ωB97M-V on a cluster": -0.19}, {"member": "HF", "r²SCAN+rVV10": -0.29, "CCSD(T) on a cluster": -0.19, "HSE06-D3(BJ)": -0.19, "rev-vdW-DF2": -0.21, "RPBE": 0.13, "ωB97M-V on a cluster": -0.21}, {"member": "H₂O", "r²SCAN+rVV10": -0.29, "CCSD(T) on a cluster": -0.18, "HSE06-D3(BJ)": -0.2, "rev-vdW-DF2": -0.21, "RPBE": 0.2, "ωB97M-V on a cluster": -0.19}], "agreement": {"margin": 0.03, "all methods but CCSD(T) on a cluster and RPBE and ωB97M-V on a cluster": {"on_each_member's_sign": {"agree": 4, "disagree": 0}, "on_each_pair's_order": {"agree": 1, "disagree": 0, "too_close_to_tell": 5}}, "all methods": {"on_each_member's_sign": {"agree": 0, "disagree": 4}, "on_each_pair's_order": {"agree": 0, "disagree": 2, "too_close_to_tell": 4}}, "HSE06-D3(BJ) against r²SCAN+rVV10": {"on_each_member's_sign": {"agree": 4, "disagree": 0}, "on_each_pair's_order": {"agree": 1, "disagree": 0, "too_close_to_tell": 5}, "mean_difference": 0.045, "mean_absolute_difference_as_percent_of_the_mean_size": 19.2, "mean_absolute_difference_in_changes_between_members_as_percent_of_their_mean_size": 131.3}, "rev-vdW-DF2 against r²SCAN+rVV10": {"on_each_member's_sign": {"agree": 4, "disagree": 0}, "on_each_pair's_order": {"agree": 3, "disagree": 0, "too_close_to_tell": 3}, "mean_difference": 0.05, "mean_absolute_difference_as_percent_of_the_mean_size": 19.2, "mean_absolute_difference_in_changes_between_members_as_percent_of_their_mean_size": 75.0}, "CCSD(T) on a cluster against r²SCAN+rVV10": {"on_each_member's_sign": {"agree": 4, "disagree": 0}, "on_each_pair's_order": {"agree": 1, "disagree": 0, "too_close_to_tell": 5}, "mean_difference": 0.06, "mean_absolute_difference_as_percent_of_the_mean_size": 23.1, "mean_absolute_difference_in_changes_between_members_as_percent_of_their_mean_size": 118.8}, "RPBE against r²SCAN+rVV10": {"on_each_member's_sign": {"agree": 0, "disagree": 4}, "on_each_pair's_order": {"agree": 1, "disagree": 0, "too_close_to_tell": 5}, "mean_difference": 0.458, "mean_absolute_difference_as_percent_of_the_mean_size": 176.0, "mean_absolute_difference_in_changes_between_members_as_percent_of_their_mean_size": 115.6}, "ωB97M-V on a cluster against r²SCAN+rVV10": {"on_each_member's_sign": {"agree": 4, "disagree": 0}, "on_each_pair's_order": {"agree": 1, "disagree": 0, "too_close_to_tell": 5}, "mean_difference": 0.0425, "mean_absolute_difference_as_percent_of_the_mean_size": 18.3, "mean_absolute_difference_in_changes_between_members_as_percent_of_their_mean_size": 128.1}}}, {"quantity": "the reaction energy, in eV", "methods_and_checks": ["Plane-wave PAW DFT on slabs in VASP 6.6.1, with no zero-point terms. A learned potential proposed the structures, r²SCAN+rVV10 converged them, and any other method is a single point on those. Where 17 saddles from the same search were set against experiments, mostly for small molecules on silicon and metals, r²SCAN+rVV10's energy from the gas was off by 0.38 eV on average (70% of their mean size), and too low in 16. Against seven measured activation energies of eliminations from silanes, halodisilanes and germanes in the gas, r²SCAN+rVV10 with zero-point terms was off by 0.18 eV on average (8%), and missed our mark on the changes between like reactions (0.28 eV off, or about 100% of their mean size). On those molecules ωB97M-V (7%) and CCSD(T) (5%) met our marks. The highest step of one atom's removal didn't predict the measured activation energies of eight whole etches of Si and SiO₂, and missed our mark. Three of those, all by halogens or their atoms, had a stage for which no path to a stable product was found, and the other five were off by 0.8 eV on average (about 80%). These checks, and any counts of repeated searches, are from calculations in our DFT code, another code. The quickest 26 of 28 steps that were searched afresh in both codes had the same sort of outcome, though in one a search found only a part of the path. Their r²SCAN+rVV10 barriers and other energies differed by a mean 0.018 eV (under 2%), and by at most 0.05 eV but for two reaction energies (0.13 and 0.28 eV), whose searches probably found different products. The other 2 weren't compared. RPBE has no dispersion term, so can put a state that dispersion binds, as it does a large adsorbed molecule, far too high. The methods' agreement is therefore also counted without it. A value “on a cluster” is a hybrid's on the slab, corrected to the named method on a cluster that is cut from it, and so isn't independent of that hybrid's."], "members": [{"member": "Cl₂", "note": "Its own record lists a doubt. It's to the lowest product found. The path's own is +2.08 eV in r²SCAN+rVV10. r²SCAN+rVV10 chose that product, and in RPBE the record's other one is lower.", "r²SCAN+rVV10": 1.96, "HSE06-D3(BJ)": 2.08, "rev-vdW-DF2": 2.0, "RPBE": 3.21}, {"member": "HCl", "note": "It's to the lowest product found, which is at another bond or site than the path. The path's own is +0.79 eV in r²SCAN+rVV10.", "r²SCAN+rVV10": 0.19, "HSE06-D3(BJ)": 0.25, "rev-vdW-DF2": 0.2, "RPBE": 0.73}, {"member": "HF", "note": "It's to the lowest product found, which is at another bond or site than the path. The path's own is +0.48 eV in r²SCAN+rVV10.", "r²SCAN+rVV10": -0.4, "HSE06-D3(BJ)": -0.22, "rev-vdW-DF2": -0.29, "RPBE": 0.08}, {"member": "H₂O", "r²SCAN+rVV10": -0.14, "CCSD(T) on a cluster": 0.05, "HSE06-D3(BJ)": -0.01, "rev-vdW-DF2": -0.07, "RPBE": 0.43, "ωB97M-V on a cluster": -0.02}], "agreement": {"margin": 0.03, "all methods but RPBE and CCSD(T) on a cluster and ωB97M-V on a cluster": {"on_each_member's_sign": {"agree": 3, "disagree": 0, "too_close_to_tell": 1}, "on_each_pair's_order": {"agree": 6, "disagree": 0}}, "all methods": {"on_each_member's_sign": {"agree": 2, "disagree": 2}, "on_each_pair's_order": {"agree": 6, "disagree": 0}}, "HSE06-D3(BJ) against r²SCAN+rVV10": {"on_each_member's_sign": {"agree": 3, "disagree": 0, "too_close_to_tell": 1}, "on_each_pair's_order": {"agree": 6, "disagree": 0}, "mean_difference": 0.123, "mean_absolute_difference_as_percent_of_the_mean_size": 18.2, "mean_absolute_difference_in_changes_between_members_as_percent_of_their_mean_size": 5.0}, "rev-vdW-DF2 against r²SCAN+rVV10": {"on_each_member's_sign": {"agree": 4, "disagree": 0}, "on_each_pair's_order": {"agree": 6, "disagree": 0}, "mean_difference": 0.0575, "mean_absolute_difference_as_percent_of_the_mean_size": 8.6, "mean_absolute_difference_in_changes_between_members_as_percent_of_their_mean_size": 4.5}, "RPBE against r²SCAN+rVV10": {"on_each_member's_sign": {"agree": 2, "disagree": 2}, "on_each_pair's_order": {"agree": 6, "disagree": 0}, "mean_difference": 0.71, "mean_absolute_difference_as_percent_of_the_mean_size": 105.6, "mean_absolute_difference_in_changes_between_members_as_percent_of_their_mean_size": 31.6}}}]}